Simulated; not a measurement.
{"property": "the formation energy and dipole of a step, from a vicinal face", "crystal": "fcc Co", "terrace": "(111)", "step": "the B step (close-packed, with a triangular microfacet)", "vicinal_face": "(331)", "PBEsol_sizes_ang": {"terraces' width": 4.95, "step's period": 2.45, "step's height": 2.0}, "series": ["The B step (close-packed, with a triangular microfacet) on fcc Co(111), by the terraces' width", "The B step (close-packed, with a triangular microfacet) between (111) terraces, on the (331) faces of fcc crystals, by the crystal"], "method": "Plane-wave PAW DFT in VASP 6.6.1, in r²SCAN+rVV10, PBEsol, RPBE and LDA, with the dataset Co (made for PBE), a cutoff of 400 eV and 0.3 eV of first-order Methfessel–Paxton smearing, from which the energies are extrapolated to none. In rVV10, b is 11.95. PBEsol relaxed the atoms, keeping their symmetry, until no force passed 0.006 eV/Å, with rough real-space projectors and 57 k-points in the whole zone. Each method's energy is a single point on that structure, stretched to the method's own bulk lattice, on 297 k-points in PBEsol and as dense a mesh in the others. Each slab's energy includes a small correction for the truncation of its Ewald sum. The runs began ferromagnetic, with collinear spins. There is no spin–orbit, zero-point or thermal term. No reconstruction was tried, though some real faces and edges have one.", "definitions": "A vicinal face is a regular staircase of terraces and steps, each one layer high. The step's energy is the face's energy less that of its terraces, for each period or length of step, so it includes the steps' interaction at this spacing. The terraces' part is read from a straight line through the energies of relaxed flat slabs of 4 to 13 layers, whose single points have 2025 k-points, at as many Co atoms for the area projected on the terrace. That fit, and the mean that gives the terrace's work function, weight the thicker slabs more. The dipole is the fall in the work function from the flat terrace's, times the face's area for each period of step and the vacuum's permittivity, and is positive with its positive end outward. Each slab was cut from the bulk crystal with a centre of inversion, so that its two faces are alike, and no atom is held. Lengths are in Å, and atoms are listed from the outermost in. Neighbours are those within 2.94 Å as cut. An atom's move and the mean change in its distances to them are from the slab as cut. Its d centre is the mean energy of its filled d states, relative to the Fermi level. Its moment is that within its PAW sphere.", "known_errors": "This method missed our check against 13 measured step energies, some of which are free energies at high temperature. r²SCAN+rVV10's median error was 17% (PBEsol 11%, LDA 14%, RPBE 41%), within our mark of 20%, but only 61% of clearly different pairs came in the right order, where we asked for 80%. Its eight values on Cu, Ag, Pt and Pb were all within 20%, and two on TiN(100) within 31%. On Nb(110) it was five times the measured value, whose surface probably held oxygen. Its dipoles were 28% under the measured one on Cu(111), and 76% under on Pt(111). In PBEsol tests, steps' energies on Cu(111), Cu(100), Ru(0001), Mo(110) and Ir(111) stayed within ±1.5% in slabs 16 to 24 Å thick. Al's were up to 17% higher at 18 Å than at 24 Å with a denser k-mesh and wider smearing, and their dipoles were up to 3.5 times as large, or of the other sign. From 24 to 36 Å, four of Al's then stayed within ±3%, though their dipoles still moved by 10 to 28%. One on Ir(110) varied by ±9% from 18 to 30 Å, one on Pb(100) by ±10% from 18 to 24 Å, and one on Pb(111) by ±13% from 18 to 36 Å. On wide terraces of Cu and Ag, a k-mesh 1.7 times as dense each way moved them by 1 to 3%. Relaxing in each method moved those on Cu, Ru, Mo and TiN(100) by at most 0.5%. None of 13 steps found a lower structure when shaken in a cell twice as long. For cobalt, r²SCAN+rVV10 may be unreliable. Unlike PBEsol, RPBE and the LDA, it puts the fcc crystal below the hcp one in our runs, and its energies of steps on fcc Co(100) are 53 to 71% above PBEsol's.", "step_energy_meV_per_period": {"r²SCAN+rVV10": 442, "PBEsol": 469, "RPBE": 375, "LDA": 499}, "step_energy_meV_per_ang": {"r²SCAN+rVV10": 178.2, "PBEsol": 191.4, "RPBE": 149.1, "LDA": 206.1}, "agreement": "The methods agree on its sign, and their range is 28% of their mean.", "changes_in_PBEsol's_energy_per_period_in_numerical_checks": {"a slab about 13 Å thick in place of 18": "-2 meV (0%)", "a k-mesh about 1.25 times as coarse each way": "+0 meV (0%)", "the two flat slabs of the nearest thicknesses in place of the line through all": "-2 meV (0%)"}, "vicinal_face's_surface_energy_J_per_m2": {"r²SCAN+rVV10": 3.03, "PBEsol": 2.851, "RPBE": 2.139, "LDA": 3.112}, "vicinal_face's_work_function_eV": {"r²SCAN+rVV10": 4.64, "PBEsol": 4.62, "RPBE": 4.3, "LDA": 4.9}, "step_dipole_debye_per_period": {"r²SCAN+rVV10": 0.194, "PBEsol": 0.191, "RPBE": 0.186, "LDA": 0.182}, "change_in_PBEsol's_dipole_on_the_thinner_slab": "+0.001 debye (1%)", "in_PBEsol": {"missing_neighbours_per_period_beyond_the_terraces'": 2.0, "estimate_from_the_terrace's_energy_and_square_roots_of_neighbour_counts_meV_per_period": 595, "fall_in_the_step's_energy_by_relaxation_meV_per_period": 38, "slab": {"face": "(331)", "atoms": {"Co": 21}, "thickness_in_the_terrace's_layers": 9.0, "cell_ang": [[2.448, 0.0, 0.0], [1.224, 5.336, 0.0], [0.0, 0.0, 27.9]], "upper_face's_atoms_that_lack_neighbours": ["Co at 1.22 3.61 21.78; 7 neighbours; moved by +0.00 -0.04 -0.11; bonds -2.1%; d centre -2.00 eV; 1.80 μB", "Co at 2.45 1.67 21.07; 9 neighbours; moved by +0.00 -0.01 -0.03; bonds -1.2%; d centre -2.12 eV; 1.73 μB", "Co at 2.45 5.05 20.35; 11 neighbours; moved by +0.00 +0.00 +0.04; bonds -0.4%; d centre -2.22 eV; 1.60 μB"]}}, "terrace's_surface_energy_J_per_m2": {"r²SCAN+rVV10": 2.698, "PBEsol": 2.455, "RPBE": 1.836, "LDA": 2.682}, "terrace's_work_function_eV": {"r²SCAN+rVV10": 5.19, "PBEsol": 5.17, "RPBE": 4.81, "LDA": 5.44}, "bulk_lattices_ang": {"r²SCAN+rVV10": {"a": 3.503}, "PBEsol": {"a": 3.462}, "RPBE": {"a": 3.552}, "LDA": {"a": 3.426}}, "bulk_moments_muB": {"r²SCAN+rVV10": 1.88, "PBEsol": 1.62, "RPBE": 1.7, "LDA": 1.53}, "run_times": ["r²SCAN+rVV10 fit of a bulk lattice, in VASP (1 atoms): 258 s on 16 vCPUs (AMD EPYC).", "PBEsol fit of a bulk lattice, in VASP (1 atoms): 46 s on 16 vCPUs (Intel Xeon).", "RPBE fit of a bulk lattice, in VASP (1 atoms): 104 s on 16 vCPUs (AMD EPYC).", "LDA fit of a bulk lattice, in VASP (1 atoms): 99 s on 16 vCPUs (AMD EPYC).", "PBEsol relaxation of a slab, in VASP, 12 runs (4 to 21 atoms): 166 to 1,225 s each on 16 vCPUs (AMD EPYC, Intel Xeon).", "r²SCAN+rVV10 single point of a slab, in VASP, 13 runs (4 to 21 atoms): 410 to 7,332 s each on 16 vCPUs (AMD EPYC, Intel Xeon).", "PBEsol single point of a slab, in VASP, 15 runs (4 to 21 atoms): 155 to 2,636 s each on 16 vCPUs (AMD EPYC, Intel Xeon).", "RPBE single point of a slab, in VASP, 12 runs (4 to 21 atoms): 95 to 1,987 s each on 16 vCPUs (AMD EPYC, Intel Xeon).", "LDA single point of a slab, in VASP, 14 runs (4 to 21 atoms): 125 to 2,178 s each on 16 vCPUs (AMD EPYC, Intel Xeon)."]}